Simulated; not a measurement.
{"formula": "Ba2MgZn4Ge3", "space_group": "P-4m2", "property": "electric field gradients and quadrupole couplings", "method": {"name": "r²SCAN", "program": "dft", "known_error": "In our tests on 74 crystals, 83 quadrupole couplings of various elements lay typically 10% from the measured ones, and within 25% four times in five, though small ones can be far off."}, "notes": ["The gradients are for atoms at rest. Vzz is the tensor's principal value of largest size. A coupling is the size of eQVzz/h, for the isotope's tabulated quadrupole moment Q (Stone, IAEA, INDC(NDS)-0833, 2021). A site's number counts its element's sites in the structure's order."], "caution": "Some of these results are doubtful; see the notes after them.", "structure": {"cell": {"a": 4.464, "c": 11.136}, "sites": [["Ba", "2g", 0, 0.5, 0.2656], ["Mg", "1a", 0, 0, 0], ["Zn", "1c", 0.5, 0.5, 0.5], ["Zn", "1d", 0, 0, 0.5], ["Zn", "2g", 0, 0.5, 0.8596], ["Ge", "1b", 0.5, 0.5, 0], ["Ge", "2g", 0, 0.5, 0.6261]], "relaxed_in": "r²SCAN", "starting_structure": "a calculated one from the Alexandria database"}, "values": {"sites": {"Ba": {"Vzz_1e21_V_per_m2": 5.71, "asymmetry": 0.99, "isotope": "137Ba", "quadrupole_coupling_size_MHz": 32.6, "highest_NQR_line_MHz": 18.8}, "Mg": {"Vzz_1e21_V_per_m2": -1.71, "asymmetry": 0.0, "isotope": "25Mg", "quadrupole_coupling_size_MHz": 8.24, "highest_NQR_line_MHz": 2.47}, "Zn1": {"Vzz_1e21_V_per_m2": -1.9, "asymmetry": 0.0, "Vzz_axis": "along c", "isotope": "67Zn", "quadrupole_coupling_size_MHz": 5.62, "highest_NQR_line_MHz": 1.69}, "Zn2": {"Vzz_1e21_V_per_m2": -2.14, "asymmetry": 0.0, "Vzz_axis": "along c", "isotope": "67Zn", "quadrupole_coupling_size_MHz": 6.31, "highest_NQR_line_MHz": 1.89}, "Zn3": {"Vzz_1e21_V_per_m2": -1.48, "asymmetry": 0.89, "Vzz_axis": "along c (towards a neighbouring Ge)", "isotope": "67Zn", "quadrupole_coupling_size_MHz": 4.38, "highest_NQR_line_MHz": 1.18}, "Ge1": {"Vzz_1e21_V_per_m2": -4.54, "asymmetry": 0.0, "isotope": "73Ge", "quadrupole_coupling_size_MHz": 21.5, "highest_NQR_line_MHz": 3.58}, "Ge2": {"Vzz_1e21_V_per_m2": 3.82, "asymmetry": 0.05, "isotope": "73Ge", "quadrupole_coupling_size_MHz": 18.1, "highest_NQR_line_MHz": 3.01}}}, "ground_state": {"method": "r²SCAN", "program": "dft", "energy_above_hull_meV_per_atom": 62, "magnetic_order": "none"}, "notes_on_the_results": {"notes": ["At Ba, Mg, Ge1 and Ge2, a coarser mesh of k-points may change the gradient by up to a quarter, or by 0.04 × 10²¹ V/m² where it is small.", "Where the asymmetry is near 1, Vzz's sign and axis say little."]}, "run_times": {"this_property": ["r²SCAN single point with electric field gradients (10 atoms, 1,690 k-points): 25 s on 16 vCPUs (AMD EPYC).", "r²SCAN single point with electric field gradients (10 atoms, 784 k-points): 51 s on 4 vCPUs (AMD EPYC).", "Together these used 10 vCPU-minutes."]}}